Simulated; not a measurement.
{"formula": "Sc3Ni4Si4", "space_group": "Immm", "property": "optical response and colour of a metal", "method": {"name": "r²SCAN", "program": "dft", "known_error": "In our tests on 21 metals, its reflectance near 633 nm missed the measured one by 4 percentage points in the median, but by 19 to 28 in copper, TiN and AuAl₂, and in an earlier test by 38 in VN."}, "notes": ["The spectrum is that of independent particles, without local fields or spin–orbit coupling. The free electrons' damping isn't calculated, but taken as 0.1 eV. The transitions between bands are smeared by 0.1 eV, and their lifetimes, which would smooth peaks and dips, are left out.", "A reflectance is a flat surface's at normal incidence, and the colour is that of its mirror reflection in daylight. They and ε are means over polarisations. The film is free-standing and has that mean ε, and the sunlight is AM1.5G. The sphere is far smaller than the wavelength, and a value for a range is a mean over photon energy.", "The lowest plasmon is taken as the first energy at which ε₁ rises through zero with an ε₂ under 2, or under 5 if that zero is sharp. The strongest peak of energy loss can lie far higher. Over 8 eV ε₁ often grazes zero, so the plasmon can be many eV wide, and another zero could have counted. Its energy hasn't been tested against measurement."], "values": {"unscreened_plasma_energy_of_free_electrons_eV": 2.81, "least_unscreened_plasma_energy_over_polarisations_eV": 2.12, "polarisation_of_plasmon_and_onset": "along a", "lowest_plasmon_eV": 17.48, "interband_onset_eV": null, "reflectance_percent": {"450 nm": 47, "550 nm": 51, "633 nm": 49, "650 nm": 50}, "permittivity_at_633_nm": {"ε1": 5.8, "ε2": 20}, "interband_ε2": {"0.5 eV": 26, "0.75 eV": 19, "1 eV": 20, "1.25 eV": 26, "1.5 eV": 24, "2 eV": 19, "3 eV": 15, "5 eV": 9.9}, "colour_CIELAB": {"L*": 76, "a*": -3, "b*": 3, "C*": 4}, "sunlight_absorbed_by_an_opaque_piece_percent": 49, "daylight_through_a_10_nm_film_percent": 23, "width_of_hyperbolic_range_eV": 0.0, "absorption_of_a_small_sphere_in_water_um2_per_um3": {"400 to 700 nm": 14, "700 to 1350 nm": 4.4}, "mean_interband_ε2_from_800_to_2500_nm": 22}, "structure": {"cell": {"a": 3.831, "b": 6.435, "c": 12.578}, "sites": [["Sc", "2a", 0, 0, 0], ["Sc", "4j", 0.5, 0, 0.3739], ["Ni", "8l", 0, 0.3036, 0.3229], ["Si", "4h", 0, 0.1894, 0.5], ["Si", "4i", 0, 0, 0.2198]], "relaxed_in": "r²SCAN", "starting_structure": "a calculated one from the Materials Project"}, "ground_state": {"method": "r²SCAN", "program": "dft", "energy_above_hull_meV_per_atom": 0, "magnetic_order": "none"}, "notes_on_the_results": {"notes": ["The DFT code found the electrons' ground state again for the spectrum, with its own PAW datasets, at the structure that an earlier build had relaxed. The spectrum's ε₁ includes, at each photon energy, the part from the empty bands above those that are summed, and from the atoms' cores where their datasets allow that.", "The free electrons' plasma energy is 2.81 eV (3.4 along a, 2.1 along b and 2.7 along c). The plasmon is given for light polarised along a, where the crystal conducts best. That polarisation's ε₁ first rises through zero at 0.81 eV, but with an ε₂ of 14 that is too damped to count as a plasmon. The lowest zero that is sharp, or has little loss, is the plasmon at 17.48 eV.", "Up to 8 eV, the mean ε₂ of the transitions between bands has a local peak of 26 at 1.3 eV. For light polarised along a, the ε₂ of the transitions between bands is already over 1 at 0.3 eV, the lowest energy that is looked at, so no onset is given. A clear window, in which it stays under 1 just above the plasmon, is looked for only where the plasmon lies under 5 eV.", "At 633 nm, depending on the polarisation, it reflects 47% along a, 50% along b and 51% along c, a contrast of 4 points.", "The absorption of a small sphere of it in water has no strong, clear peak between 0.5 and 5 eV, but rises to 46 μm² per μm³ by 5 eV. The sphere's plasmon needs ε₁ near −3.5 and a small ε₂.", "From 2.96 eV to 3.68 eV, ε₁ is negative for one polarisation and positive for another, and that is the widest of several such stretches. But to count as hyperbolic it has to be larger in size than ε₂ in both, and no such range is 0.05 eV wide. Within that stretch it comes nearest at 3.50 eV, where ε is 1.3 + 9.6i along a, −1.1 + 8.8i along b and 1.1 + 10i along c."]}, "run_times": {"this_property": ["r²SCAN single point with independent-particle optics (11 atoms, 432 k-points, 84 empty bands, k·p interpolation between the k-points): 33 s on 16 vCPUs (Intel Xeon)."]}}